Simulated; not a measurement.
{"formula": "La4SbTe3", "space_group": "I4/mmm", "property": "relaxed structure and formation energy", "method": {"name": "r²SCAN+rVV10", "program": "dft", "known_error": "On compounds with a large volume per atom in our tests, it missed measured formation enthalpies by 0.06 eV per atom and volumes by 1.7% on average. Its competing phases and elements may have used one too. Put on one zero, their energies agreed within 0.13 meV per atom in nine of ten, but about one magnetic run in fifty ended in another state."}, "notes": ["A learned potential took the relaxation's first steps, and DFT finished it. No distortion of lower symmetry was looked for, except any that an order of spins or orbitals brings, so the crystal may be unstable against one.", "The values with spin–orbit coupling rest on a further run, with no atom moved. All the others leave it out.", "The hull is built from a list of measured and predicted phases of these elements, in the same method. Most of those were relaxed by a learned potential and then loosely by DFT, which in a few left the potential's cell as it was.", "The states at the Fermi level are averaged over about 0.1 eV.", "A label such as La1 counts that element's sites, in the structure's order.", "The formation energy is relative to double hcp La, rhombohedral Sb and trigonal Te.", "Our list of phases has no other structure of this formula, so none was compared."], "structure": {"cell": {"a": 6.475, "c": 12.97}, "sites": [["La", "4c", 0, 0.5, 0], ["La", "4e", 0, 0, 0.246], ["Sb", "2a", 0, 0, 0], ["Te", "2b", 0, 0, 0.5], ["Te", "4d", 0, 0.5, 0.25]], "relaxed_in": "r²SCAN+rVV10", "before_relaxation": {"source": "a calculated one from the Alexandria database", "space_group": "I4/mmm", "cell": {"a": 6.487, "c": 13.008}, "sites": [["La", "4c", 0, 0.5, 0], ["La", "4e", 0, 0, 0.2466], ["Sb", "2a", 0, 0, 0], ["Te", "2b", 0, 0, 0.5], ["Te", "4d", 0, 0.5, 0.25]]}}, "values": {"formation_energy_eV_per_atom": -1.786, "energy_above_hull_meV_per_atom": 2, "cohesive_energy_eV_per_atom": 5.19, "band_gap_eV": 0.0, "states_at_fermi_level_per_eV_per_atom": 0.55, "unenhanced_sommerfeld_coefficient_mJ_per_K2_per_mol_of_atoms": 1.3, "density_g_per_cm3": 6.47, "volume_Å3_per_atom": 33.99, "magnetic_order": "none", "formation_energy_with_spin_orbit_eV_per_atom": -1.782, "band_gap_with_spin_orbit_eV": 0.0, "states_at_fermi_level_with_spin_orbit_per_eV_per_atom": 0.55, "dimensions_of_bonding": 3, "is_polar": false, "nearest_neighbours_Å": {"La–Sb": 3.19, "La–Te": 3.24}, "neighbours": {"La1": "2 Sb at 3.24 Å and 4 Te at 3.24 Å", "La2": "1 Sb at 3.19 Å and 5 Te (4 at 3.24 and 1 at 3.29 Å)", "Sb": "6 La (2 at 3.19 and 4 at 3.24 Å) [octahedron]", "Te1": "6 La (4 at 3.24 and 2 at 3.29 Å)", "Te2": "6 La at 3.24 Å"}, "lowest_mixture_of_other_formulas": [{"formula": "La3SbTe2", "space_group": "Immm", "share_of_atoms": 0.5, "formation_energy_eV_per_atom": -1.768, "structure_is_from": "Alexandria"}, {"formula": "La6SbTe5", "space_group": "C2/m", "share_of_atoms": 0.5, "formation_energy_eV_per_atom": -1.808, "structure_is_from": "Alexandria"}], "energy_above_that_mixture_meV_per_atom": 2}, "notes_on_the_results": {"notes": ["Through its 4 Te, La1 shares edges with 4 La, and corners with 12 La (La–Te–La 89 to 180°). Through its 5 Te, La2 shares edges with 8 La, and corners with 9 La (La–Te–La 89 to 180°). That count leaves out Sb.", "The relaxed crystal is itself among the listed phases, one from Alexandria.", "No lower state came from starting with parallel spins."]}, "run_times": {"relaxation_and_ground_state": ["The learned potential PET-MAD, first guess at the structure, which DFT may not use (8 atoms): 11 s on 4 vCPUs (AMD EPYC).", "r²SCAN+rVV10 single point, 5 runs (8 atoms): from 11 s (147 k-points, light settings) to 25 s (392 k-points) on 4 vCPUs (AMD EPYC), summing to 80 s.", "r²SCAN+rVV10 relaxation (8 atoms, 147 k-points, 4 steps): 12 s on 16 vCPUs (AMD EPYC).", "r²SCAN+rVV10 single point with band energies (8 atoms, 200 k-points, bands at 90 k-points): 14 s on 16 vCPUs (AMD EPYC).", "r²SCAN+rVV10 single point with density of states (8 atoms, 75 k-points, 600-point k-mesh for the density of states): 16 s on 4 vCPUs (AMD EPYC).", "r²SCAN+rVV10+SOC single point with density of states (8 atoms, 75 k-points, 600-point k-mesh for the density of states): 25 s on 16 vCPUs (AMD EPYC).", "Together these used 21 vCPU-minutes."]}}